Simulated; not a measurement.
{"material": "amorphous SiO₂/largely crystalline HfO₂ with an oxide layer of 50% Ga and 50% Lu", "family": "dipole layers between amorphous silica and largely crystalline hafnia", "design": {"dopant": "Ga", "codopant": "Lu", "share": 50}, "added_cations_1e14_per_cm2": {"Ga": 3.63, "Lu": 3.63}, "method": "Learned potentials made this structure. NEP89 quenched the two films, and PET-MAD relaxed them, and then, with every mass set to 25 u, melted the middle of the stack at 5000 K, held it at 3200 K for 4.5 ps, cooled it to 1400 K in 9 ps and then to 100 K, and relaxed it. r²SCAN at 500 eV (PAW, Γ point, dipole correction) then relaxed it for up to 12 steps, towards 0.12 eV/Å. Atoms tagged 0 stayed where the potentials put them, and those tagged 2 moved as one body. The undoped stacks' and crystalline oxides' values were calculated beforehand in the DFT code, with the same PAW files. A threshold shift is the vacuum step of a blank, which is the same stack with a layer of HfO₂, less this stack's.", "check_against_measurements": "This method missed its check: for six elements, differences between mean shifts were 0.32 V off, where 0.25 was allowed and predicting no change gives 0.44. That supports a large change's direction, and not its size. The other quantities are unchecked. No measured shift was compared for Ga. No measured shift was compared for Lu.", "limits": "There is no silicon channel, gate metal or fixed charge, and the layer was put at the interface by hand. The potentials have no explicit long-range electrostatics. PET-MAD's energies favour large dipoles more than r²SCAN's do, so it probably exaggerates differences between layers. The slab's free faces can set its gap. The melt's height is fixed by an assumed volume for each oxide, which the added thickness mostly repeats.", "note": "This is one small glass. Its step scatters from glass to glass by 0.6 to 1.2 V, depending on the layer, so only the mean of many is a prediction. A state's shares are as the DFT code divides it among the atoms, and another division would give other shares.", "zero_of_the_shifts": "The blank only adds HfO₂ to HfO₂, which should shift nothing, yet its vacuum step lies 0.26 ± 0.05 V from that of the stack with no layer, for an unknown cause. So the zero of these shifts is unsure by about that much, and those from the blank were mostly more negative than the measured ones.", "threshold_shift_of_all_cells_V": {"mean": 0.022, "standard_error": 0.071, "cells": 127, "mean_from_the_stack_with_no_layer": 0.288}, "r2SCAN": {"vacuum_step_hafnia_less_silica_eV": -1.647, "slab_gap_eV": 3.824, "highest_filled_state_shares": {"O": 0.94, "Si": 0.0, "Hf": 0.06, "Ga": 0.0, "Lu": 0.01}, "lowest_empty_state_shares": {"O": 0.59, "Si": 0.04, "Hf": 0.13, "Ga": 0.2, "Lu": 0.05}, "threshold_shift_V": -0.298, "largest_force_left_eV_per_angstrom": 0.119, "dopants": {"Ga": {"effective_coordination_number": 4.39, "oxygen_bond_angstrom": 1.887, "share_of_its_oxygens_on_Si": 0.2, "share_of_its_oxygens_on_Hf": 0.67}, "Lu": {"effective_coordination_number": 4.71, "oxygen_bond_angstrom": 2.153, "share_of_its_oxygens_on_Si": 0.39, "share_of_its_oxygens_on_Hf": 0.56}}, "Si_O_Si_bridges": 41, "oxygens_on_one_Si": 14, "O_O_bonds": 0}, "structure_from_the_learned_potentials": {"cell_angstrom": [10.5, 10.5, 29.0], "elements": "O O O O O Si Si O Si Si Si Si O O O O O O Si O O O Si O Si Si O Si Si O O O O O O Si O O O O Si O O O O Si Si Si O O O Si Si Si O O O O O O O Si O O O Si O O Si Si O O Hf Hf O Hf Hf O Hf O O O O O Hf O O O O Hf O O Hf Hf Hf Hf Hf O Hf O O Hf Hf O O O O O O O O Hf O O Hf O Hf O O O O O Hf O O Hf O O O O O Hf O O O O Hf O Hf O O O Hf O Ga O O O Lu Ga O Lu O Ga O Ga O Lu O O Lu O O O", "tags": "11100010101011010011110001001100010111001110101101010011110111000111000021212112221112111112212111112221211122222222222121111112212221112112122211111111111111111111", "positions_angstrom": [[7.209, 0.792, 9.68], [1.085, 8.059, 9.406], [2.666, 0.063, 12.356], [3.056, 2.138, 5.33], [9.836, 2.84, 7.623], [6.588, 8.017, 8.58], [7.214, 3.279, 15.136], [6.633, 6.939, 7.376], [2.696, 8.267, 9.352], [5.746, 5.693, 6.888], [6.696, 4.089, 12.293], [9.728, 3.36, 6.069], [9.01, 9.792, 10.611], [5.058, 0.409, 11.185], [7.892, 8.933, 8.425], [1.912, 2.38, 11.921], [4.562, 0.267, 6.498], [6.863, 2.815, 7.563], [7.824, 6.686, 10.855], [0.295, 4.096, 11.001], [6.824, 2.485, 11.845], [6.556, 7.276, 10.01], [1.737, 2.535, 6.164], [1.404, 1.349, 7.24], [3.181, 6.99, 6.743], [0.256, 6.686, 9.766], [0.522, 5.616, 8.572], [4.098, 9.515, 7.364], [8.456, 9.355, 12.06], [4.609, 9.365, 13.263], [2.936, 9.624, 8.516], [5.341, 8.984, 8.253], [10.031, 4.957, 6.194], [9.77, 1.902, 11.916], [1.696, 6.51, 6.342], [0.5, 2.506, 11.109], [3.497, 8.608, 10.786], [10.257, 7.5, 15.038], [3.284, 7.019, 8.378], [5.412, 4.876, 8.249], [3.887, 8.483, 14.553], [0.62, 1.762, 9.685], [7.494, 5.185, 11.366], [1.871, 3.975, 6.932], [3.597, 1.984, 14.114], [6.883, 3.196, 5.968], [0.737, 5.154, 12.175], [2.372, 1.462, 13.147], [3.531, 8.483, 6.241], [7.586, 4.083, 13.72], [0.426, 2.668, 5.208], [3.965, 9.842, 11.756], [5.512, 3.273, 8.363], [0.095, 1.511, 8.196], [9.136, 6.74, 9.906], [7.458, 1.694, 14.783], [0.87, 6.479, 11.247], [0.13, 1.126, 18.729], [6.562, 4.777, 5.839], [5.175, 8.814, 15.52], [7.344, 10.331, 12.781], [8.392, 10.271, 9.183], [9.449, 0.382, 8.098], [4.343, 6.039, 6.163], [8.344, 2.953, 5.361], [6.161, 1.535, 10.681], [5.402, 2.69, 9.839], [2.077, 4.848, 12.94], [0.892, 5.282, 7.034], [4.426, 1.811, 6.121], [4.299, 2.592, 7.544], [5.72, 2.302, 5.273], [7.416, 1.678, 23.362], [0.601, 2.797, 19.693], [2.163, 0.534, 23.781], [2.257, 4.884, 17.822], [3.915, 1.685, 23.361], [5.826, 6.83, 19.658], [8.975, 4.973, 18.119], [2.16, 5.788, 23.789], [0.412, 2.938, 21.783], [9.163, 8.228, 23.731], [8.768, 6.392, 19.427], [2.897, 4.164, 15.955], [4.016, 8.091, 19.672], [5.668, 0.534, 23.785], [0.363, 4.071, 18.049], [5.684, 3.506, 15.555], [7.208, 8.872, 17.884], [7.164, 2.701, 19.674], [5.558, 6.182, 16.801], [0.41, 5.463, 21.974], [3.911, 6.938, 23.359], [6.79, 7.53, 16.205], [9.164, 9.596, 22.252], [8.919, 5.714, 14.782], [7.597, 7.945, 19.753], [5.567, 4.009, 20.207], [3.971, 2.455, 16.136], [3.492, 6.282, 18.744], [9.161, 5.786, 23.792], [0.412, 1.681, 23.362], [5.664, 9.599, 22.256], [3.687, 6.968, 14.267], [5.663, 5.79, 23.788], [2.347, 9.124, 20.155], [7.626, 1.131, 18.46], [4.045, 9.452, 18.165], [7.415, 0.213, 21.964], [5.662, 2.976, 23.736], [9.164, 2.973, 23.744], [2.162, 9.602, 22.253], [2.16, 8.229, 23.725], [0.412, 8.189, 21.772], [7.414, 6.935, 23.361], [0.412, 0.216, 21.966], [9.162, 4.345, 22.27], [7.422, 2.936, 21.783], [5.659, 8.23, 23.731], [2.15, 4.2, 19.996], [3.914, 8.19, 21.773], [8.515, 6.449, 16.772], [6.216, 10.465, 14.574], [2.492, 1.193, 16.731], [2.389, 1.711, 19.767], [5.8, 0.007, 18.288], [7.361, 6.781, 14.466], [7.418, 8.185, 21.775], [3.912, 5.462, 21.976], [5.748, 9.354, 20.101], [3.916, 0.216, 21.969], [5.663, 4.35, 22.267], [2.165, 2.976, 23.736], [2.427, 9.077, 15.127], [7.133, 4.145, 18.254], [9.095, 3.58, 19.918], [0.411, 6.937, 23.358], [5.332, 1.578, 19.448], [5.331, 5.274, 18.522], [9.162, 0.529, 23.782], [8.962, 9.404, 19.998], [7.415, 5.462, 21.975], [2.16, 4.349, 22.265], [3.915, 2.938, 21.779], [3.884, 2.775, 19.877], [8.49, 3.964, 15.947], [1.094, 1.2, 14.144], [5.22, 4.503, 12.616], [9.364, 1.23, 13.733], [1.233, 7.882, 16.137], [9.888, 0.122, 15.702], [3.746, 4.935, 14.008], [10.037, 5.296, 13.251], [1.31, 0.202, 15.739], [4.023, 3.582, 18.093], [9.388, 9.04, 14.827], [0.847, 9.333, 17.219], [2.101, 10.497, 18.615], [1.379, 6.361, 16.968], [7.636, 9.35, 15.309], [9.246, 10.272, 18.053], [5.406, 0.826, 16.351], [8.051, 7.787, 12.047], [9.693, 9.62, 13.11]]}, "structure_after_r2SCAN": {"cell_angstrom": [10.5, 10.5, 29.0], "elements": "O O O O O Si Si O Si Si Si Si O O O O O O Si O O O Si O Si Si O Si Si O O O O O O Si O O O O Si O O O O Si Si Si O O O Si Si Si O O O O O O O Si O O O Si O O Si Si O O Hf Hf O Hf Hf O Hf O O O O O Hf O O O O Hf O O Hf Hf Hf Hf Hf O Hf O O Hf Hf O O O O O O O O Hf O O Hf O Hf O O O O O Hf O O Hf O O O O O Hf O O O O Hf O Hf O O O Hf O Ga O O O Lu Ga O Lu O Ga O Ga O Lu O O Lu O O O", "tags": "11100010101011010011110001001100010111001110101101010011110111000111000021212112221112111112212111112221211122222222222121111112212221112112122211111111111111111111", "positions_angstrom": [[7.213, 0.721, 9.624], [1.118, 8.04, 9.485], [2.8, -0.236, 12.406], [3.056, 2.138, 5.33], [9.836, 2.84, 7.623], [6.588, 8.017, 8.58], [7.386, 2.887, 15.073], [6.633, 6.939, 7.376], [2.723, 8.251, 9.349], [5.746, 5.693, 6.888], [6.838, 3.898, 12.26], [9.728, 3.36, 6.069], [9.064, 9.73, 10.584], [5.141, 0.281, 11.203], [7.892, 8.933, 8.425], [2.101, 2.101, 11.926], [4.562, 0.267, 6.498], [6.863, 2.815, 7.563], [7.856, 6.575, 10.834], [0.586, 3.898, 10.913], [6.965, 2.334, 11.745], [6.605, 7.222, 9.994], [1.737, 2.535, 6.164], [1.404, 1.349, 7.24], [3.181, 6.99, 6.743], [0.307, 6.646, 9.796], [0.522, 5.616, 8.572], [4.098, 9.515, 7.364], [8.572, 9.195, 12.016], [4.784, 9.025, 13.204], [2.936, 9.624, 8.516], [5.341, 8.984, 8.253], [10.031, 4.957, 6.194], [9.98, 1.791, 12.039], [1.696, 6.51, 6.342], [0.681, 2.315, 11.133], [3.624, 8.47, 10.727], [10.438, 7.086, 14.94], [3.284, 7.019, 8.378], [5.412, 4.876, 8.249], [4.108, 8.079, 14.474], [0.649, 1.597, 9.694], [7.561, 5.064, 11.351], [1.871, 3.975, 6.932], [3.815, 1.664, 14.07], [6.883, 3.196, 5.968], [0.914, 4.962, 12.104], [2.544, 1.18, 13.157], [3.531, 8.483, 6.241], [7.719, 3.764, 13.689], [0.426, 2.668, 5.208], [4.116, 9.632, 11.754], [5.512, 3.273, 8.363], [0.095, 1.511, 8.196], [9.189, 6.678, 9.925], [7.635, 1.308, 14.766], [0.961, 6.332, 11.239], [0.357, 0.464, 18.692], [6.562, 4.777, 5.839], [5.405, 8.367, 15.442], [7.466, 10.114, 12.78], [8.425, 10.24, 9.175], [9.449, 0.382, 8.098], [4.343, 6.039, 6.163], [8.344, 2.953, 5.361], [6.181, 1.446, 10.632], [5.405, 2.621, 9.824], [2.219, 4.668, 12.932], [0.892, 5.282, 7.034], [4.426, 1.811, 6.121], [4.299, 2.592, 7.544], [5.72, 2.302, 5.273], [7.654, 0.892, 23.296], [0.822, 2.144, 19.616], [2.401, -0.251, 23.715], [2.43, 4.328, 17.746], [4.154, 0.899, 23.295], [6.05, 6.136, 19.592], [9.18, 4.354, 17.996], [2.398, 5.002, 23.723], [0.651, 2.152, 21.717], [9.401, 7.442, 23.665], [8.948, 5.716, 19.338], [3.056, 3.634, 15.932], [4.257, 7.41, 19.6], [5.906, -0.252, 23.719], [0.567, 3.467, 17.988], [5.866, 3.086, 15.536], [7.425, 8.257, 17.829], [7.402, 2.049, 19.597], [5.807, 5.64, 16.749], [0.649, 4.678, 21.908], [4.149, 6.152, 23.293], [6.984, 7.03, 16.138], [9.402, 8.81, 22.186], [9.12, 5.291, 14.709], [7.804, 7.274, 19.684], [5.788, 3.329, 20.121], [4.196, 1.938, 16.122], [3.723, 5.646, 18.654], [9.399, 5.0, 23.726], [0.651, 0.895, 23.296], [5.903, 8.813, 22.19], [3.95, 6.55, 14.251], [5.901, 5.004, 23.722], [2.58, 8.418, 20.078], [7.863, 0.458, 18.444], [4.288, 8.791, 18.092], [7.654, -0.573, 21.898], [5.901, 2.191, 23.67], [9.402, 2.187, 23.678], [2.4, 8.816, 22.187], [2.398, 7.443, 23.659], [0.65, 7.404, 21.706], [7.652, 6.149, 23.295], [0.65, -0.57, 21.9], [9.401, 3.559, 22.204], [7.661, 2.15, 21.717], [5.898, 7.445, 23.665], [2.396, 3.507, 19.932], [4.152, 7.404, 21.707], [8.72, 5.918, 16.707], [6.443, 10.046, 14.566], [2.754, 0.628, 16.707], [2.611, 1.037, 19.712], [6.014, -0.621, 18.232], [7.591, 6.383, 14.385], [7.656, 7.399, 21.709], [4.15, 4.677, 21.91], [5.98, 8.663, 20.034], [4.155, -0.57, 21.903], [5.901, 3.565, 22.2], [2.403, 2.19, 23.67], [2.626, 8.624, 15.033], [7.363, 3.489, 18.157], [9.318, 2.918, 19.866], [0.65, 6.151, 23.292], [5.542, 0.926, 19.377], [5.568, 4.625, 18.418], [9.4, -0.256, 23.716], [9.214, 8.679, 19.933], [7.653, 4.676, 21.909], [2.398, 3.563, 22.199], [4.153, 2.152, 21.713], [4.091, 2.124, 19.803], [8.732, 3.477, 15.85], [1.312, 0.911, 14.201], [5.353, 4.257, 12.597], [9.608, 0.962, 13.807], [1.45, 7.352, 16.016], [10.137, -0.332, 15.658], [3.894, 4.499, 14.028], [10.157, 4.977, 13.117], [1.535, -0.279, 15.694], [4.224, 2.97, 18.022], [9.592, 8.642, 14.707], [1.061, 8.763, 17.14], [2.348, 9.831, 18.56], [1.581, 5.813, 16.844], [7.863, 8.92, 15.282], [9.484, 9.606, 18.01], [5.626, 0.345, 16.348], [8.111, 7.648, 12.036], [9.849, 9.376, 13.038]]}, "run_times": ["melt and quench of 2 cells with the learned potential PET-MAD, 64 runs (164 atoms): 2,019 to 6,539 s each on 4 vCPUs (AMD EPYC, Intel Xeon).", "r²SCAN relaxation, 128 runs (164 atoms): 152 to 1,283 s each on 16 vCPUs (AMD EPYC, Intel Xeon).", "HSE06 single point, 3 runs (164 atoms): 629 to 732 s each on 16 vCPUs (AMD EPYC)."]}